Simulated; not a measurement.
{"formula": "Mg8Pd2Pt", "space_group": "Immm", "property": "orbital make-up of the electronic states", "method": {"name": "r²SCAN, with Löwdin's projections of the states", "program": "our DFT code", "known_error": "In our tests on 61 crystals, our DFT code and VASP agreed within 0.05 eV on a centre and 1 point on a share nine times in ten, but another choice of orbitals often changes a share by 10 to 60% of itself, and typically moves a centre by 0.1 eV, or by 0.3 for an early metal's d and 0.7 for a metal's p."}, "notes": ["Our DFT code projects the states on free atoms' orbitals, made orthogonal by Löwdin's method, and our own script averages over energy, so counts and shares are approximate.", "A shell's centre is the mean energy of the middle 80% of its filled states, over all its element's atoms, and its marks are the means around their 10% and 90% points. Its count includes its share of the bonds, so a formally empty shell has one too.", "Energies are from the Fermi level, and states are counted down to −12 eV. A shell may have gaps between its marks, so its centre is a mean and needn't be a level. Weight in a distant band can pull a mark far out, and the centre too.", "Densities of states are of both spins, and are converged to about 5%, except beside narrow peaks and in dips. Those at the Fermi level are averaged over about 0.1 eV, so beside a steep edge they take in its tail.", "These states are calculated without spin–orbit coupling, which would split Pt 5d."], "caution": "Some of these results are doubtful; see the notes after them.", "values": {"filled_shells": {"Pd 4d": {"electrons_per_atom": 9.7, "centre_eV": -3.31, "lower_mark_eV": -4.0, "upper_mark_eV": -2.6}, "Pt 5d": {"electrons_per_atom": 9.5, "centre_eV": -3.3, "lower_mark_eV": -4.2, "upper_mark_eV": -2.3}}, "states_at_the_fermi_level_per_eV_per_atom": 0.28, "mean_states_per_eV_per_atom_in_ranges_from_the_fermi_level": {"−1.5 to 0 eV": 0.34, "−0.3 to 0 eV": 0.32, "0 to 0.3 eV": 0.3, "0 to 1.5 eV": 0.3}, "shares_at_the_fermi_level_percent": {"Pd 4d": 5, "Pt 5d": 4, "the rest": 90}, "states_at_the_fermi_level_per_eV_per_atom_of_its_element": {"Pd 4d": 0.086, "Pt 5d": 0.14}}, "structure": {"cell": {"a": 4.401, "b": 7.249, "c": 12.588}, "sites": [["Mg", "4g", 0, 0.3053, 0], ["Mg", "4i", 0, 0, 0.1432], ["Mg", "8l", 0, 0.2208, 0.3442], ["Pd", "4j", 0.5, 0, 0.3081], ["Pt", "2b", 0, 0.5, 0.5]], "relaxed_in": "r²SCAN", "starting_structure": "a calculated one from the Alexandria database"}, "ground_state": {"method": "r²SCAN", "program": "our DFT code", "energy_above_hull_meV_per_atom": 32, "magnetic_order": "none"}, "notes_on_the_results": {"notes": ["Within 1.5 eV of the Fermi level the density of states, per eV and atom and averaged over about 0.1 eV, is highest (0.39) at −0.65 eV. Within 1.5 eV of the Fermi level it is lowest (0.18) at the upper end of that range.", "The rest of the states lies in shells that aren't named, such as most elements' outer s, or in no orbital, as between the atoms. At the Fermi level it is so large that the named shells are a poor description. Most metals' empty p shells aren't projected on, so their neighbours' counts and shares take in part of that weight."]}, "run_times": {"this_property": ["Our DFT code, r²SCAN single point with density of states (11 atoms, 9×9×9 k-mesh, 16×16×16 k-mesh for the density of states): 53 s on 16 vCPUs (AMD EPYC)."]}}